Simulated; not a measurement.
{"formula": "CaTaB4", "space_group": "P6/mmm", "property": "plasma frequency and Fermi velocity", "method": {"name": "r²SCAN", "program": "The DFT code and BoltzTraP2 26.3.1", "known_error": "In our tests on 28 metals, its plasma frequencies missed the measured ones by 13% in the median and were mostly too high, most of all in the magnets Fe and FeSn, at 1.7 and 2.6 times the measured."}, "notes": ["BoltzTraP2 interpolated the bands from 1690 irreducible k-points. The sums over the Fermi surface are at 300 K, without spin–orbit coupling. The plasma frequency is Drude's, unscreened. All electrons are taken to have one mean free path λ, which isn't calculated. Correlations that make electrons heavier are left out."], "structure": {"cell": {"a": 3.1, "c": 7.465}, "sites": [["Ca", "1a", 0, 0, 0], ["Ta", "1b", 0, 0, 0.5], ["B", "4h", "1/3", "2/3", 0.2771]], "relaxed_in": "r²SCAN", "starting_structure": "a calculated one, made by putting other elements into a structure from the Materials Project or the Crystallography Open Database and relaxing it with the learned potential PET-OMat"}, "values": {"plasma_frequency_eV": 4.57, "rms_fermi_velocity_1e5_m_per_s": 5.2, "resistivity_times_mean_free_path_1e-16_ohm_m2": 13.3, "lowest_plasma_frequency_eV": 3.38, "highest_plasma_frequency_eV": 5.07, "resistivity_times_mean_free_path_along_best_axis_1e-16_ohm_m2": 11.3, "resistivity_times_mean_free_path_along_worst_axis_1e-16_ohm_m2": 20.3}, "ground_state": {"method": "r²SCAN", "program": "dft", "energy_above_hull_meV_per_atom": 0, "magnetic_order": "none"}, "notes_on_the_results": {"notes": ["The plasma frequency is 5.07 eV in the ab plane and 3.38 along c, with a root mean square of 4.57. On their own k-mesh, these sums have 0.31 states per eV and atom at the Fermi level.", "The resistivity times λ is 11.3 × 10⁻¹⁶ Ω m² in the ab plane and 20.3 along c, with a harmonic mean of 13.3."]}, "run_times": {"this_property": ["r²SCAN single point with band energies, 5 runs (6 atoms, 1,014 k-points): from 10 s (bands at 240 k-points) to 14 s (bands at 320 k-points) on 4 vCPUs (AMD EPYC), summing to 57 s.", "r²SCAN single point with band energies, 2 runs (6 atoms, 1,014 k-points): 6 s (bands at 637 k-points) and 8 s (bands at 1,690 k-points) on 16 vCPUs (AMD EPYC).", "BoltzTraP2, band interpolation and Boltzmann transport, 4 runs (6 atoms, 4 bands): from 8 s (240 irreducible k-points) to 36 s (1,690 irreducible k-points) on 4 vCPUs (AMD EPYC), summing to 64 s.", "Together these used 12 vCPU-minutes."]}}